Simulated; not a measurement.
{"formula": "PdRhF6", "space_group": "R-3", "property": "band gap and magnetic moments under pressure", "method": {"name": "r²SCAN, from cells of slightly less and more volume with the shape and atoms relaxed, at 0 K", "program": "dft", "known_error": "In our tests of r²SCAN on nine mostly stiff crystals without moments, the gap's dE/d ln V was on average 1.0 eV from the measured one and its dE/dP 7 meV per GPa, though a soft crystal's error per GPa can be many times that, and those tests say nothing of a magnet's slopes."}, "notes": ["The remaining notes are on the crystal's structure and ground state.", "r²SCAN can choose the wrong magnetic order, or give one to a crystal that really has none."], "caution": "Some of these results are doubtful; see the notes after them.", "structure": {"cell": {"a": 4.931, "c": 13.945}, "sites": [["Pd", "3a", 0, 0, 0], ["Rh", "3b", 0, 0, 0.5], ["F", "18f", 0.0118, 0.341, 0.2477]], "relaxed_in": "r²SCAN", "starting_structure": "a calculated one from the Open Quantum Materials Database"}, "values": {"gap_slope_with_pressure_meV_per_GPa": 16.2, "gap_slope_with_log_volume_eV": -0.85, "least_direct_gap_slope_with_log_volume_eV": -0.89, "log_moment_slope_with_log_volume": 1.18, "hydrostatic_bulk_modulus_GPa": 52.4}, "ground_state": {"method": "r²SCAN", "program": "dft", "energy_above_hull_meV_per_atom": 14, "band_gap_eV": 0.19, "magnetic_order": "antiferromagnetic"}, "notes_on_the_results": {"notes": ["With 1% less and more volume (steps of 0.01 in ln V), and the shape and atoms relaxed, in the same magnetic order, the pressure changes by +0.54 and −0.51 GPa, which is a bulk modulus of 52.4 GPa. Each 1% of volume changes a by 0.45% and c by 0.09%.", "The r²SCAN gap changes by +8 meV when squeezed and by −9 meV when stretched, so dE/d ln V is −0.85 eV and dE/dP is 16.2 meV per GPa.", "The least direct gap changes by +9 meV when squeezed and by −9 meV when stretched, so its dE/d ln V is −0.89 eV and its dE/dP is 16.9 meV per GPa.", "The integral of the spin density's size, which is 0.17 μB per atom, changes by −1.14% when squeezed and by +1.21% when stretched, so d ln m/d ln V is 1.18.", "A slope of under 1 eV in the volume is within the method's error, so even its sign is unsure.", "The remaining notes are on the crystal's structure and ground state.", "In its magnetic order, a distortion strains the crystal by up to 2.8% and shifts atoms by up to 0.05 Å, which is averaged out in the structure that is given.", "Without a U, the gap in r²SCAN of a compound with moments on an open d shell can be several times too narrow."]}, "run_times": {"this_property": ["r²SCAN relaxation in a fixed cell, 11 runs (16 atoms, 200 k-points, spin-polarised): from 19 s (1 step) to 47 s (5 steps) on 16 vCPUs, summing to 6.2 min.", "r²SCAN single point with band energies, 3 runs (16 atoms, 200 k-points, bands at 295 k-points, spin-polarised): 31 to 36 s each on 16 vCPUs (AMD EPYC), summing to 1.7 min.", "Together these used 2.1 vCPU-hours."]}}